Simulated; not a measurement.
{"series": "adsorption of a growth species, as the reaction changes (crystal: GaN; face: (11-20); cover: none)", "what_changes": "the reaction", "about": "These values are gathered from the members' own records, and the series may have further members that aren't given here. A pair of members is compared in the methods that have both. The methods disagree on it if two put it in opposite orders, each by more than any stated margin, and it's otherwise too close to tell if one is within that margin. Signs are counted likewise. A percentage is null where the mean size is within the margin. Agreement between methods doesn't show that they're right.", "quantities": [{"quantity": "the adsorption energy, in eV", "methods_and_checks": ["Plane-wave PAW DFT on slabs in the DFT code, with no zero-point terms. A learned potential proposed the structures, r²SCAN+rVV10 converged them, and any other method is a single point on those. This sort of step hasn't been checked against measurements. Where 17 of our saddles' energies from the gas were set against experiments, mostly for small molecules on silicon and metals, r²SCAN+rVV10 was off by 0.38 eV on average (70% of their mean size), and too low in 16. On the same structures the error was 0.30 eV (55%) in rev-vdW-DF2, 0.28 eV (51%) in RPBE. RPBE has no dispersion term, so can put a state that dispersion binds, as it does a large adsorbed molecule, far too high. The methods' agreement is therefore also counted without it."], "members": [{"member": "GaCH₃(g) → GaCH₃*", "r²SCAN+rVV10": -2.41, "HSE06-D3(BJ)": -2.38, "rev-vdW-DF2": -2.04, "RPBE": -1.32, "ωB97M-V": -2.19}, {"member": "GaCl(g) → GaCl*", "r²SCAN+rVV10": -2.12, "HSE06-D3(BJ)": -2.14, "rev-vdW-DF2": -1.69, "RPBE": -0.91, "ωB97M-V": -1.91}, {"member": "InCH₃(g) → InCH₃*", "note": "Its value was withheld."}], "agreement": {"margin": 0.03, "all methods but RPBE": {"on_each_member's_sign": {"agree": 2, "disagree": 0}, "on_each_pair's_order": {"agree": 1, "disagree": 0}}, "all methods": {"on_each_member's_sign": {"agree": 2, "disagree": 0}, "on_each_pair's_order": {"agree": 1, "disagree": 0}}, "HSE06-D3(BJ) against r²SCAN+rVV10": {"on_each_member's_sign": {"agree": 2, "disagree": 0}, "on_each_pair's_order": {"agree": 1, "disagree": 0}, "mean_difference": 0.005, "mean_absolute_difference_as_percent_of_the_mean_size": 1.1, "mean_absolute_difference_in_changes_between_members_as_percent_of_their_mean_size": 17.2}, "rev-vdW-DF2 against r²SCAN+rVV10": {"on_each_member's_sign": {"agree": 2, "disagree": 0}, "on_each_pair's_order": {"agree": 1, "disagree": 0}, "mean_difference": 0.4, "mean_absolute_difference_as_percent_of_the_mean_size": 17.7, "mean_absolute_difference_in_changes_between_members_as_percent_of_their_mean_size": 20.7}, "ωB97M-V against r²SCAN+rVV10": {"on_each_member's_sign": {"agree": 2, "disagree": 0}, "on_each_pair's_order": {"agree": 1, "disagree": 0}, "mean_difference": 0.215, "mean_absolute_difference_as_percent_of_the_mean_size": 9.5, "mean_absolute_difference_in_changes_between_members_as_percent_of_their_mean_size": 3.4}, "RPBE against r²SCAN+rVV10": {"on_each_member's_sign": {"agree": 2, "disagree": 0}, "on_each_pair's_order": {"agree": 1, "disagree": 0}, "mean_difference": 1.15, "mean_absolute_difference_as_percent_of_the_mean_size": 50.8, "mean_absolute_difference_in_changes_between_members_as_percent_of_their_mean_size": 41.4}}}]}